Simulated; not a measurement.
{"formula": "K5NpF9", "space_group": "Cmc2_1", "property": "orbital make-up of the electronic states", "method": {"name": "r²SCAN+U (U = 1 eV on Np), with Löwdin's projections of the states", "program": "dft", "known_error": "We haven't tested it with a U on an f shell, and without a U another choice of orbitals often changes a share by 10 to 60% of itself, and typically moves a centre by 0.1 eV, or by 0.3 for an early metal's d and 0.7 for a metal's p."}, "notes": ["The DFT code projects the states on free atoms' orbitals, made orthogonal by Löwdin's method, and our own script averages over energy, so counts and shares are approximate.", "A shell's centre is the mean energy of the middle 80% of its filled states, over all its element's atoms, and its marks are the means around their 10% and 90% points. Its count includes its share of the bonds, so a formally empty shell has one too.", "What a shell has below the lowest energy that is counted, as in the 2s bands of N, O and F, is left out, so its count can be short.", "Energies are from the valence-band top, and states are counted down to −12 eV, or −17 for K 3p. A shell may have gaps between its marks, so its centre is a mean and needn't be a level. Weight in a distant band can pull a mark far out, and the centre too.", "The U lowers the filled states of the shell that it acts on and raises the empty ones, so these figures depend on its size.", "In reality the 5f states of Np are much changed by spin–orbit coupling and by correlation, which are left out, so their figures are only a rough guide.", "The shares of the highest filled and the lowest empty state are means over any states that are degenerate with them. Those within 0.3 eV can differ, since a flatter band nearby can outweigh that state.", "The rest of the states lies in shells that aren't named, such as most elements' outer s, or in no orbital, as between the atoms. Most metals' empty p shells aren't projected on, so their neighbours' counts and shares take in part of that weight.", "The d shell of Np is wide enough to take in part of the neighbours' states, so its weight in the filled states can be too high.", "The remaining notes are on the crystal's structure and ground state.", "The ground state's moments on neptunium are the spins alone, without the orbital moments that spin–orbit coupling brings. The real moments on neptunium, and their order, may be quite different, or they may vanish.", "With spin–orbit coupling a gap in r²SCAN+U is usually too narrow, so it needn't be nearer the real one than the gap without.", "r²SCAN+U can choose the wrong magnetic order, or give one to a crystal that really has none."], "caution": "The crystal's structure or ground state is in some doubt; see the notes after the results.", "structure": {"cell": {"a": 7.831, "b": 12.66, "c": 10.398}, "sites": [["K", "4a", 0, 0.0796, 0], ["K", "8b", 0.2404, 0.1418, 0.3422], ["K", "8b", 0.2509, 0.3973, 0.1906], ["Np", "4a", 0, 0.3404, 0.541], ["F", "4a", 0, 0.0207, 0.2511], ["F", "4a", 0, 0.1528, 0.5143], ["F", "4a", 0, 0.2514, 0.7436], ["F", "4a", 0, 0.303, 0.331], ["F", "4a", 0, 0.4562, 0.7029], ["F", "8b", 0.18, 0.4678, 0.4708], ["F", "8b", 0.2296, 0.2208, 0.0662]], "relaxed_in": "r²SCAN+U (U = 1 eV on Np)", "starting_structure": "a guess, made by putting other elements into another crystal's structure, and relaxing or resizing it with learned potentials"}, "values": {"filled_shells": {"K 3p": {"electrons_per_atom": 6.0, "centre_eV": -11.59, "lower_mark_eV": -11.8, "upper_mark_eV": -11.4}, "Np 6d": {"electrons_per_atom": 1.2, "centre_eV": -4.16, "lower_mark_eV": -4.9, "upper_mark_eV": -3.9}, "Np 5f": {"electrons_per_atom": 3.6, "centre_eV": -0.86, "lower_mark_eV": -3.5, "upper_mark_eV": 0.0}, "F 2p": {"electrons_per_atom": 5.7, "centre_eV": -3.02, "lower_mark_eV": -4.2, "upper_mark_eV": -1.9}}, "shares_within_0.3_eV_of_the_valence_band_top_percent": {"Np 5f": 85, "F 2p": 13, "the rest": 1}, "shares_within_0.3_eV_of_the_conduction_band_bottom_percent": {"Np 5f": 91, "F 2p": 7, "Np 6d": 1, "the rest": 1}, "shares_of_the_highest_filled_state_percent": {"Np 5f": 82, "F 2p": 17, "the rest": 1}, "shares_of_the_lowest_empty_state_percent": {"Np 5f": 92, "F 2p": 6, "Np 6d": 1, "the rest": 1}, "other_spins_edge_below_the_valence_band_top_eV": 1.69, "other_spins_edge_above_the_conduction_band_bottom_eV": 0.72, "top_and_bottom_have_opposite_spins": false}, "ground_state": {"method": "r²SCAN+U", "program": "dft", "energy_above_hull_meV_per_atom": 0, "magnetic_order": "ferromagnetic", "kind_of_order_is_decided_in_this_method": false}, "notes_on_the_results": {"notes": ["The highest energy at which K 3p holds most of the states is −11.37 eV, and the next band begins 6.80 eV above that.", "The remaining notes are on the crystal's structure and ground state.", "The magnetic order is undecided, since the lowest states are too close to rank with confidence.", "The electrons with a U may settle in several states, and this is the lowest that a search found in this cell."]}, "run_times": {"this_property": ["r²SCAN+U single point with density of states (30 atoms, 48 k-points, 486-point k-mesh for the density of states, spin-polarised): 9.6 min on 16 vCPUs (Intel Xeon)."]}}